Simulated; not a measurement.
{"formula": "Sr3Pd2Zn4", "space_group": "C2/m", "property": "relaxed structure and formation energy", "method": {"name": "r²SCAN", "program": "dft", "known_error": "On alloys and other crystals with few anions or none in our tests, it missed measured formation enthalpies by 0.05 eV per atom and volumes by 1.5% on average. Its competing phases and elements may have used any of our builds. Put on one zero, their energies agreed within 0.13 meV per atom in nine of ten, but about one magnetic run in fifty ended in another state."}, "notes": ["A learned potential took the relaxation's first steps, and DFT finished it. No distortion of lower symmetry was looked for, except any that an order of spins or orbitals brings, so the crystal may be unstable against one.", "The hull is built from a list of measured and predicted phases of these elements, in the same method. Most of those were relaxed by a learned potential and then loosely by DFT, which in a few left the potential's cell as it was.", "In our tests the cohesive energies of 22 transition metals missed by 0.4 eV per atom on average, and a compound carries its elements' errors in proportion.", "The states at the Fermi level are averaged over about 0.1 eV.", "A label such as Sr1 counts that element's sites, in the structure's order.", "The formation energy is relative to fcc Sr (ferromagnetic in r²SCAN, unlike the real metal; the moments lower that metal by about 8 meV per Sr atom), fcc Pd (ferromagnetic in r²SCAN, unlike the real metal; the moments lower that metal by about 10 meV per Pd atom) and hcp Zn.", "Our list of phases has no other structure of this formula, so none was compared."], "values": {"formation_energy_eV_per_atom": -0.448, "energy_above_hull_meV_per_atom": 16, "cohesive_energy_eV_per_atom": 2.61, "band_gap_eV": 0.0, "states_at_fermi_level_per_eV_per_atom": 0.49, "unenhanced_sommerfeld_coefficient_mJ_per_K2_per_mol_of_atoms": 1.16, "density_g_per_cm3": 5.58, "volume_Å3_per_atom": 24.37, "magnetic_order": "none", "dimensions_of_bonding": 3, "is_polar": false, "nearest_neighbours_Å": {"Pd–Zn": 2.54, "Sr–Zn": 3.29, "Sr–Pd": 3.31}, "neighbours": {"Sr1": "8 Zn (2 at 3.29, 4 at 3.34 and 2 at 3.38 Å) and 4 Pd at 3.31 Å", "Sr2": "4 Pd (1 at 3.31, 2 at 3.33 and 1 at 3.42 Å) and 8 Zn at 3.33 to 3.43 Å", "Pd": "3 Zn at 2.54 Å and 6 Sr (3 at 3.31, 2 at 3.33 and 1 at 3.42 Å)", "Zn1": "2 Pd at 2.54 Å, 1 Zn at 2.62 Å and 6 Sr at 3.29 to 3.35 Å", "Zn2": "1 Pd at 2.54 Å, 2 Zn at 2.57 Å and 6 Sr at 3.34 to 3.43 Å"}, "lowest_mixture_of_other_formulas": [{"formula": "SrPdZn", "space_group": "P6_3/mmc", "share_of_atoms": 0.667, "formation_energy_eV_per_atom": -0.573, "structure_is_from": "Alexandria"}, {"formula": "SrZn2", "space_group": "Imma", "share_of_atoms": 0.333, "formation_energy_eV_per_atom": -0.246, "structure_is_from": "the Materials Project"}], "energy_above_that_mixture_meV_per_atom": 16}, "structure": {"cell": {"a": 11.616, "b": 4.392, "c": 8.815, "beta": 102.72}, "sites": [["Sr", "2a", 0, 0, 0], ["Sr", "4i", 0.3296, 0, 0.3406], ["Pd", "4i", 0.3909, 0, 0.7257], ["Zn", "4i", 0.0514, 0, 0.3821], ["Zn", "4i", 0.2777, 0, 0.9417]], "relaxed_in": "r²SCAN", "before_relaxation": {"source": "a calculated one from the Alexandria database", "space_group": "C2/m", "cell": {"a": 11.577, "b": 4.502, "c": 8.851, "beta": 103.71}, "sites": [["Sr", "2a", 0, 0, 0], ["Sr", "4i", 0.3293, 0, 0.3404], ["Pd", "4i", 0.3928, 0, 0.7254], ["Zn", "4i", 0.0511, 0, 0.3811], ["Zn", "4i", 0.2778, 0, 0.9423]]}}, "notes_on_the_results": {"notes": ["The relaxed crystal is itself among the listed phases, one from Alexandria.", "No lower state came from starting with parallel spins."]}, "run_times": {"relaxation_and_ground_state": ["The learned potential PET-MAD, first guess at the structure, which DFT may not use (9 atoms): 15 s on 4 vCPUs (AMD EPYC).", "r²SCAN single point, 2 runs (9 atoms): 12 s (162 k-points, light settings) and 18 s (48 k-points, spin-polarised) on 4 vCPUs (AMD EPYC).", "r²SCAN single point, 3 runs (9 atoms): from 10 s (162 k-points, spin-polarised, light settings) to 14 s (480 k-points) on 16 vCPUs (AMD EPYC), summing to 35 s.", "r²SCAN relaxation, 2 runs (9 atoms): 14 s (200 k-points, 4 steps) and 25 s (480 k-points, 5 steps) on 16 vCPUs (AMD EPYC).", "r²SCAN single point with band energies (9 atoms, 200 k-points, bands at 324 k-points): 16 s on 16 vCPUs (AMD EPYC).", "Together these used 27 vCPU-minutes."]}}